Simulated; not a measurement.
{"formula": "Fe2AsS3", "space_group": "Pm", "property": "orbital make-up of the electronic states", "method": {"name": "r²SCAN, with Löwdin's projections of the states", "program": "our DFT code", "known_error": "In our tests on 61 crystals, our DFT code and VASP agreed within 0.05 eV on a centre and 1 point on a share nine times in ten, but another choice of orbitals often changes a share by 10 to 60% of itself, and typically moves a centre by 0.1 eV, or by 0.3 for an early metal's d and 0.7 for a metal's p."}, "notes": ["Our DFT code projects the states on free atoms' orbitals, made orthogonal by Löwdin's method, and our own script averages over energy, so counts and shares are approximate.", "A shell's centre is the mean energy of the middle 80% of its filled states, over all its element's atoms, and its marks are the means around their 10% and 90% points. Its count includes its share of the bonds, so a formally empty shell has one too.", "Energies are from the Fermi level, and states are counted down to −12 eV, or −17 for As 4s, As 4p and S 3p. A shell may have gaps between its marks, so its centre is a mean and needn't be a level. Weight in a distant band can pull a mark far out, and the centre too.", "Densities of states are of both spins, and are converged to about 5%, except beside narrow peaks and in dips. Those at the Fermi level are averaged over about 0.1 eV, so beside a steep edge they take in its tail.", "The rest of the states lies in shells that aren't named, such as most elements' outer s, or in no orbital, as between the atoms. Most metals' empty p shells aren't projected on, so their neighbours' counts and shares take in part of that weight.", "The remaining notes are on the crystal's structure and ground state.", "Without a U, r²SCAN can turn an insulating sulfide or selenide with moments into a metal, as r²SCAN did GaV₄S₈ in our tests, though most such metals had no gap in HSE06 either.", "r²SCAN can give a metal moments that are too large, or that the real one lacks, and can choose the wrong order."], "structure": {"cell": {"a": 4.624, "b": 3.323, "c": 5.554, "beta": 91.87}, "sites": [["Fe", "1a", 0, 0, 0], ["Fe", "1b", 0.4836, 0.5, 0.5127], ["As", "1a", 0.7996, 0, 0.3737], ["S", "1a", 0.1857, 0, 0.637], ["S", "1b", 0.2902, 0.5, 0.1315], ["S", "1b", 0.6986, 0.5, 0.8805]], "relaxed_in": "r²SCAN", "starting_structure": "a calculated one from the Materials Project"}, "values": {"filled_shells": {"Fe 3d": {"electrons_per_atom": 6.9, "centre_eV": -1.92, "lower_mark_eV": -4.8, "upper_mark_eV": -0.6}, "As 4s": {"electrons_per_atom": 1.7, "centre_eV": -11.26, "lower_mark_eV": -14.8, "upper_mark_eV": -6.4}, "As 4p": {"electrons_per_atom": 3.3, "centre_eV": -3.99, "lower_mark_eV": -9.0, "upper_mark_eV": -1.4}, "S 3p": {"electrons_per_atom": 4.4, "centre_eV": -4.73, "lower_mark_eV": -7.6, "upper_mark_eV": -2.0}}, "states_at_the_fermi_level_per_eV_per_atom": 0.073, "mean_states_per_eV_per_atom_in_ranges_from_the_fermi_level": {"−1.5 to 0 eV": 0.89, "−0.3 to 0 eV": 0.15, "0 to 0.3 eV": 0.053, "0 to 1.5 eV": 0.37}, "shares_at_the_fermi_level_percent": {"Fe 3d": 47, "S 3p": 34, "As 4p": 15, "the rest": 4}, "states_at_the_fermi_level_per_eV_per_atom_of_its_element": {"Fe 3d": 0.1, "As 4s": 0.001, "As 4p": 0.064, "S 3p": 0.05}}, "ground_state": {"method": "r²SCAN", "program": "our DFT code", "energy_above_hull_meV_per_atom": 45, "magnetic_order": "antiferromagnetic"}, "notes_on_the_results": {"notes": ["Within 1.5 eV of the Fermi level the density of states, per eV and atom and averaged over about 0.1 eV, is highest (1.46) at −1.00 eV. It stays above half of that from −1.88 to −0.73 eV, which reaches beyond those 1.5 eV. Within 1.5 eV of the Fermi level it is lowest (0.049) at +0.15 eV."]}, "run_times": {"this_property": ["Our DFT code, r²SCAN single point with density of states (12 atoms, 352 k-points, 1,680-point k-mesh for the density of states, spin-polarised): 91 s on 16 vCPUs (AMD EPYC)."]}}